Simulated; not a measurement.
{"title": "Rh dissolved in Ta₂N", "series": ["Guests in Ta₂N, between the sites", "Guests in Ta₂N, on the N site", "Guests in Ta₂N, on the Ta site", "Rh in conducting nitrides, between the sites", "Rh in conducting nitrides, on a metal's site", "Rh in conducting nitrides, on a non-metal's site"], "method": "Plane-wave PAW DFT in our DFT code, in a neutral periodic cell of the ideal crystal, of fixed size, at 0 K, with no zero-point energy or spin–orbit coupling. The learned potential PET-OMat-S 1.0 proposed starting structures, and gives none of the values. r²SCAN relaxed them with quicker settings: a 2×2×2 k-mesh, a smearing of 0.2 eV, coarser grids, larger cores for a host's late metals, and plane waves that fade out around 390 eV. r²SCAN's energies are single points at those structures, on a 6×6×6 mesh (interpolated from a coarser one) with that cutoff at 510 eV and a search for lower electronic and magnetic states, and are extrapolated from a smearing of 0.1 eV to none. PBEsol, RPBE and optB86b-vdW gave single points on the coarse mesh, with spin only where r²SCAN has moments and with those structures stretched to each one's own lattice, and take r²SCAN's correction for the mesh. Tantalum has 13 valence electrons.", "definitions": "A solution energy is that of putting one guest atom in the crystal, and is positive where that costs energy. The guest comes from face-centred cubic Rh. A removed host atom goes to a reservoir at either of two limits. Each is where the host meets that pure element (body-centred cubic Ta; N₂ gas) or, if that comes first, where the other element's vacancies cost nothing. Each method has its own limits, which are named as in r²SCAN. These are outer bounds, which ignore antisites, the host's other compounds and any that the guest would form. A relaxation volume is by how much the defect would swell the crystal at a fixed shape (which the bulk modulus also assumes), from the cell's pressure. The strain energy is roughly what that swelling would take off the solution energy, and hasn't been taken off. A route's highest saddle includes the making of any vacancy, and so is its activation energy in equilibrium, along its easiest direction. Routes and sites that aren't listed aren't compared, and may be lower.", "known_errors": "These solution energies haven't been checked against measurements. Interstitials' barriers in compounds haven't been checked against measurements. In compounds, activation energies were on average 51% off the measured ones, and 9 of 10 were too high. That misses our mark for the values. In tests, a final mesh 1.6 times as dense moved 9 solution energies by 0.03 eV on average (0.9% of their size, and 0.06 eV at most). Cells of twice the size moved 15 solution energies by 0.05 eV on average (1.4% of their size, and 0.19 eV at most). VASP in our DFT code's place moved 9 solution energies by 0.01 eV on average (0.3% of their size, and 0.03 eV at most).", "doubts": ["Some of these results are doubtful; see the notes after them."], "host": {"name": "Ta₂N", "structure": "ε-Fe₂N type, a hexagonal metal with half its octahedral holes filled", "space_group": "P-31m (162)", "r²SCAN lattice constants, Å": [5.29, 5.29, 4.931], "r²SCAN bulk modulus, GPa": 298, "supercell": "108 sites, at least 11.67 Å from their images", "formation energy, eV per atom": {"r²SCAN": -1.03, "PBEsol": -1.06, "RPBE": -0.78, "optB86b-vdW": -1.03}, "r²SCAN mean Bader charges, e": {"Ta": 0.93, "N": -1.86}, "r²SCAN chemical potentials, in eV from the pure elements'": {"Ta-rich": {"Ta": 0.0, "N": -3.09}, "N-rich": {"Ta": -1.54, "N": 0.0}}}, "sites": {"on the Ta site": {"solution energy, eV": {"against pure Ta": {"r²SCAN": 2.15, "PBEsol": 2.22, "RPBE": 1.96, "optB86b-vdW": 2.12}, "Ta-rich": {"r²SCAN": 2.15, "PBEsol": 2.22, "RPBE": 1.96, "optB86b-vdW": 2.12}, "N-rich": {"r²SCAN": 0.61, "PBEsol": 0.64, "RPBE": 0.78, "optB86b-vdW": 0.57}}, "agreement": "r²SCAN, PBEsol, RPBE and optB86b-vdW put its value against pure Ta from 1.96 to 2.22 eV, a spread of 12% of r²SCAN's value.", "in r²SCAN": {"guest's nearest atoms' distances, Å": {"N": [2.17, 2.49, 2.49], "Ta": [2.67, 2.74, 2.74]}, "guest's Bader charge, e": -0.67, "guest's Bader volume, Å³": 17.4, "guest's moment, μB": 0.0, "relaxation volume, Å³": 0.0, "those distances in the perfect crystal, Å": {"N": [2.14, 2.16, 2.16]}, "guest's distance from the site, Å": 0.45, "largest move of a host atom, Å": 0.13, "strain energy of the fixed cell, eV": 0.0, "atoms around the guest (x y z from it, Å)": "N 2.00 0.00 0.84; N -0.72 1.62 -1.75; N -0.72 -1.62 -1.75; Ta -1.65 0.00 2.10; Ta 1.07 1.52 2.02; Ta 1.07 -1.52 2.02; Ta -2.40 1.51 -0.44; Ta -2.40 -1.52 -0.44; Ta 0.16 3.00 -0.41; Ta 0.16 -3.00 -0.41; Ta 2.80 -1.50 -0.40; Ta 2.80 1.50 -0.40; Ta -1.57 0.00 -2.85; N -3.32 0.00 0.79; Ta 1.01 1.54 -2.94; Ta 1.01 -1.54 -2.94"}}, "on the N site": {"solution energy, eV": {"against pure N": {"r²SCAN": 6.91, "PBEsol": 7.14, "RPBE": 6.02, "optB86b-vdW": 6.94}, "Ta-rich": {"r²SCAN": 3.82, "PBEsol": 3.97, "RPBE": 3.67, "optB86b-vdW": 3.84}, "N-rich": {"r²SCAN": 6.91, "PBEsol": 7.14, "RPBE": 6.02, "optB86b-vdW": 6.94}}, "agreement": "r²SCAN, PBEsol, RPBE and optB86b-vdW put its value against pure N from 6.02 to 7.14 eV, a spread of 16% of r²SCAN's value.", "in r²SCAN": {"guest's nearest atoms' distances, Å": {"Ta": [2.3, 2.3, 2.3, 2.9, 2.9, 2.9]}, "guest's Bader charge, e": -1.59, "guest's Bader volume, Å³": 18.7, "guest's moment, μB": 0.0, "relaxation volume, Å³": 16.0, "those distances in the perfect crystal, Å": {"Ta": [2.14, 2.14, 2.14, 2.14, 2.14, 2.14]}, "guest's distance from the site, Å": 1.14, "largest move of a host atom, Å": 0.55, "strain energy of the fixed cell, eV": 0.17, "atoms around the guest (x y z from it, Å)": "Ta -2.30 0.00 0.02; Ta 1.15 1.99 0.02; Ta 1.15 -1.99 0.02; Ta -0.87 -1.51 2.31; Ta -0.87 1.51 2.31; Ta 1.75 0.00 2.31; Ta -0.89 -1.54 -2.54; Ta -0.89 1.54 -2.54; Ta 1.78 0.00 -2.54; N -2.71 -1.57 -1.34; N 0.00 -3.13 -1.34; N -2.71 1.57 -1.34; N 0.00 3.13 -1.34; N 2.71 -1.56 -1.34; N 2.71 1.56 -1.34", "each Wyckoff site's energy over the lowest, with the quicker settings, eV": [["1a", 0.0], ["2d", 0.23]]}}, "added, as an interstitial": {"solution energy, eV": {"r²SCAN": 5.53, "PBEsol": 5.67, "RPBE": 5.41, "optB86b-vdW": 5.39}, "agreement": "r²SCAN, PBEsol, RPBE and optB86b-vdW put it from 5.39 to 5.67 eV, a spread of 5% of r²SCAN's value.", "in r²SCAN": {"form": "The guest lies off the sites, 2.16 Å from the nearest.", "guest's nearest atoms' distances, Å": {"Ta": [2.41, 2.41, 2.41, 2.41, 2.41, 2.41], "N": [2.6, 2.61, 3.05, 3.05, 3.05, 3.06, 3.06, 3.06]}, "guest's Bader charge, e": -1.24, "guest's Bader volume, Å³": 15.6, "guest's moment, μB": 0.0, "relaxation volume, Å³": 16.2, "atoms around the guest (x y z from it, Å)": "Ta 0.97 -1.67 1.44; Ta -1.93 0.00 1.44; Ta 0.97 1.68 1.44; Ta -0.97 -1.67 -1.44; Ta 1.93 0.00 -1.44; Ta -0.96 1.67 -1.44; N 0.00 0.00 2.60; N 0.00 0.00 -2.61; N 0.00 -3.05 0.00; N -2.65 -1.53 0.00; N 2.65 -1.53 -0.01; N -2.65 1.53 -0.01; N 2.65 1.53 0.00; N 0.00 3.06 -0.01", "strain energy of the fixed cell, eV": 0.17}}}, "compared": {"Ta-rich": {"lowest of these sites": {"r²SCAN": "Ta site", "PBEsol": "Ta site", "RPBE": "Ta site", "optB86b-vdW": "Ta site"}, "each route's highest saddle over the guest on its lowest site, eV": {"as an interstitial": {"r²SCAN": 4.74, "PBEsol": 4.68, "RPBE": 4.71, "optB86b-vdW": 4.53}, "by Ta vacancies": {"r²SCAN": 5.37, "PBEsol": 5.67, "RPBE": 4.95, "optB86b-vdW": 5.43}}, "lowest of these routes": {"r²SCAN": "as an interstitial", "PBEsol": "as an interstitial", "RPBE": "as an interstitial", "optB86b-vdW": "as an interstitial"}}, "N-rich": {"lowest of these sites": {"r²SCAN": "Ta site", "PBEsol": "Ta site", "RPBE": "Ta site", "optB86b-vdW": "Ta site"}, "each route's highest saddle over the guest on its lowest site, eV": {"as an interstitial": {"r²SCAN": 6.28, "PBEsol": 6.27, "RPBE": 5.88, "optB86b-vdW": 6.07}, "by Ta vacancies": {"r²SCAN": 3.83, "PBEsol": 4.08, "RPBE": 3.78, "optB86b-vdW": 3.89}}, "lowest of these routes": {"r²SCAN": "by Ta vacancies", "PBEsol": "by Ta vacancies", "RPBE": "by Ta vacancies", "optB86b-vdW": "by Ta vacancies"}}}, "notes_on_the_results": {"doubts": ["With the quicker settings r²SCAN also found a structure 0.47 eV under the lowest interstitial, in which the defect has come apart or disordered the host. It isn't counted.", "The route as an interstitial has doubts, which its own record lists."]}, "run_times": ["r²SCAN relaxation of the perfect supercell, in our DFT code (108 atoms): 62 s on 16 vCPUs (AMD EPYC).", "r²SCAN single points at the full cutoff, on the fine mesh with a search for lower electronic states, and on the coarse mesh, in our DFT code (108 atoms): 356 s on 32 vCPUs (AMD EPYC).", "single points in PBEsol, RPBE, optB86b-vdW, in our DFT code (108 atoms): 112 s on 8 vCPUs (AMD EPYC).", "relaxations of a reference crystal or molecule in each functional, in our DFT code, 8 runs (1 to 9 atoms): 5 to 60 s each on 8 vCPUs (AMD EPYC).", "a search for single sites' forms with the learned potential PET-OMat-S 1.0, which only proposes structures, 2 runs (108 atoms): 63 to 174 s each on 4 vCPUs (AMD EPYC).", "r²SCAN relaxations of one site, in our DFT code, 2 runs (108 atoms): 316 to 779 s each on 8 vCPUs (AMD EPYC 9755).", "r²SCAN single points at the full cutoff, on the fine mesh with a search for lower electronic states, and on the coarse mesh, in our DFT code, 5 runs (108 to 109 atoms): 37 to 54 s each on one H100.", "single points in PBEsol, RPBE, optB86b-vdW, in our DFT code, 3 runs (108 to 109 atoms): 11 to 22 s each on one H100.", "a search for forms and paths with the learned potential PET-OMat-S 1.0, which only proposes structures (109 atoms): 1,358 s on 8 vCPUs (AMD EPYC).", "a stretch of the search for the lowest path, which is many r²SCAN relaxations and elastic bands, in our DFT code (109 atoms): 380 s on one H100."]}